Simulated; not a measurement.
{"formula": "Ca6Al7O16", "space_group": "I-43d", "property": "electric field gradients and quadrupole couplings", "method": {"name": "r²SCAN", "program": "dft", "known_error": "In our tests on 74 crystals, 83 quadrupole couplings of various elements lay typically 10% from the measured ones, and within 25% four times in five, though small ones can be far off."}, "notes": ["The gradients are for atoms at rest. Vzz is the tensor's principal value of largest size. A coupling is the size of eQVzz/h, for the isotope's tabulated quadrupole moment Q (Stone, IAEA, INDC(NDS)-0833, 2021). A site's number counts its element's sites in the structure's order."], "caution": "Some of these results are doubtful; see the notes after them.", "values": {"sites": {"Ca": {"Vzz_1e21_V_per_m2": -4.73, "asymmetry": 0.95, "isotope": "43Ca", "quadrupole_coupling_size_MHz": 4.67, "highest_NQR_line_MHz": 0.902}, "Al1": {"Vzz_1e21_V_per_m2": -0.93, "asymmetry": 0.0, "Vzz_axis": "along ⟨100⟩", "isotope": "27Al", "quadrupole_coupling_size_MHz": 3.31, "highest_NQR_line_MHz": 0.992}, "Al2": {"Vzz_1e21_V_per_m2": -2.72, "asymmetry": 0.0, "Vzz_axis": "along ⟨111⟩ (towards a neighbouring O)", "isotope": "27Al", "quadrupole_coupling_size_MHz": 9.64, "highest_NQR_line_MHz": 2.89}, "O1": {"Vzz_1e21_V_per_m2": 0.33, "asymmetry": 0.0, "isotope": "17O", "quadrupole_coupling_size_MHz": 0.207, "highest_NQR_line_MHz": 0.062}, "O2": {"Vzz_1e21_V_per_m2": 2.4, "asymmetry": 0.27, "isotope": "17O", "quadrupole_coupling_size_MHz": 1.49, "highest_NQR_line_MHz": 0.439}}}, "structure": {"cell": {"a": 11.995}, "sites": [["Ca", "24d", 0.112, 0, 0.25], ["Al", "12a", 0.375, 0, 0.25], ["Al", "16c", 0.233, 0.233, 0.233], ["O", "16c", 0.0661, 0.0661, 0.0661], ["O", "48e", 0.0353, 0.0558, 0.6501]], "relaxed_in": "r²SCAN", "starting_structure": "a calculated one from the Materials Project"}, "ground_state": {"method": "r²SCAN", "program": "dft", "energy_above_hull_meV_per_atom": 0, "magnetic_order": "none"}, "notes_on_the_results": {"notes": ["By Löwdin's projections, Al1's p orbital along the axis of Vzz holds 0.43 electrons, and the two across it 0.40 each on average; Al2's p orbital along the axis of Vzz holds 0.45 electrons, and the two across it 0.41 each on average. These counts move charge from anions to cations, so they compare only between sites with like neighbours, and to about 0.03 electron. So small an imbalance says little about the gradient.", "At Ca, O1 and O2, a coarser mesh of k-points may change the gradient by up to a quarter, or by 0.04 × 10²¹ V/m² where it is small.", "Where the asymmetry is near 1, Vzz's sign and axis say little.", "The remaining notes are on the crystal's structure and ground state.", "The ground state's Fermi level lies about 0.9 eV above a gap of about 4.0 eV, with 2 electrons between them for every 58 atoms."]}, "run_times": {"this_property": ["r²SCAN single point with electric field gradients, 2 runs (58 atoms): 13 s (4×4×4 k-mesh) and 18 s (5×5×5 k-mesh) on 16 vCPUs (AMD EPYC).", "r²SCAN single point (58 atoms, 5×5×5 k-mesh): 30 s on 16 vCPUs (AMD EPYC).", "Together these used 16 vCPU-minutes."]}}